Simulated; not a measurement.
{"material": "IrSi on ZnO(0001)", "family": "contacts to zinc oxide and gallium oxide", "design": {"semiconductor": "ZnO", "face": "(0001)", "contact": "IrSi"}, "name": "IrSi on ZnO(0001)", "semiconductor": "ZnO", "semiconductor_face": "(0001)", "contact": "IrSi", "contact_structure": "MnP type", "contact_space_group": "Pnma", "spin": "none, so any magnetic order is left out", "terminating_element": null, "segregated_element": null, "method": "Periodic cells of alternating semiconductor and contact, each with two interfaces and its own orientation of the contact, which takes the strain. The learned potential PET-MAD chose each cell's endings and arrangement. Our DFT code then relaxed all but the semiconductor's middle in r²SCAN (PAW, 480 eV). A barrier joins r²SCAN's Fermi level to the bulk's HSE06 band edges through the electrostatic potential in that middle, with spin–orbit coupling in the valence edge. It is the named face's, and the interface energy is the mean of that face's and the opposite one's. The interface energy is against the bulk semiconductor and the strained contact, whose strain energy is the learned potential's, at the chemical potentials given, which are in the middle of any range that is left free, and against the pure element for any added atoms. That with no reservoir has each cell at the potentials that favour it least, of those that the two crystals allow. A relaxation has settled once its forces are under 0.12 eV/Å and the next step promises under 0.03 eV, or once they are under 0.35 eV/Å and two steps have gained under 0.03 eV.", "check_against_measurements": {"summary": "This method failed its comparison with measurements on such contacts. Against published electron barriers of 28 contacts on ZnO and β-Ga₂O₃, it was 0.57 eV off (root mean square), and 0.28 eV too low on average. The difference between two contacts was 0.75 eV off, which is worse than the 0.25 eV of predicting none, as it makes barriers vary with the metal far more than measured ones do. Compounds and interface energies are unchecked. That comparison came before the search was made to favour stoichiometric faces, and a rerun of most of its cases was still worse than predicting none. The calculated gaps of ZnO and β-Ga₂O₃ are only 2.50 and 4.19 eV, against a measured 3.35 (as quoted in Allen's thesis, University of Canterbury, 2008) and 4.88 (as quoted by Mock et al., Physical Review B 96, 245205, 2017), so hole barriers are probably too low. So these values are this method's, and aren't known to be a real contact's.", "properties": {}}, "notes": ["with one cell, the barrier is that of the arrangement found, and another search could give a different one", "on this polar face the barrier is rough, as the potential's slope in the semiconductor's middle is followed in a straight line to the face", "every interface is clean and at 0 K; the search lets the outer 3 to 4 Å of each crystal mix, which for a reactive metal can take up most or all of the contact, as that may be only 11 Å thick", "the search is short and can miss the lowest arrangement, and the barriers have no image lowering or band bending", "the k-mesh is shifted to leave out the zone's centre, so states at a band's very edge aren't sampled; a negative barrier means that the Fermi level lies in the band, and its size is rough", "VASP supplied the band edges' small steps from the k-mesh to the true extrema, and the spin–orbit shift", "in choosing the cells, any more or less O than a stoichiometric face has was priced at whichever end of the semiconductor's range of chemical potentials favours it least", "the search could add or remove outer atoms, so the element that meets the contact needn't be the one that usually ends this face"], "caution": "Some of these results are doubtful; see the notes after them.", "electron_barrier_eV": 0.44, "hole_barrier_eV": 2.06, "hse06_band_gap_eV": 2.5, "interface_energy_J_per_m2": 1.12, "interface_energy_with_no_reservoir_J_per_m2": 1.12, "values_are": "means over the cells", "cells_without_a_result": 0, "barrier_standard_error_eV": 0.27, "barrier_standard_error_is": "from the 0.27 eV by which such a contact's cells usually scatter", "chemical_potentials_against_the_elements_eV": {"Zn": -1.64, "O": -1.64, "Ir": -0.73, "Si": -0.73}, "cells": [{"contact_face": "(010)", "contact_strains_percent": [3.4, 1.2], "area_angstrom2": 36.3, "formula": "Ir20O36Si20Zn36", "electron_barrier_eV": 0.44, "hole_barrier_eV": 2.06, "interface_energy_J_per_m2": 1.12, "rough_electron_barrier_at_the_opposite_face_eV": -0.29, "depth_of_the_deepest_atom_whose_bonding_differs_from_the_bulks_angstrom": 5.1, "k_mesh": [6, 4, 1], "largest_force_eV_per_angstrom": 0.223, "relaxation_settled": true, "thickest_mixed_layer_angstrom": 0.0, "contact_atoms": 40, "contact_atoms_over_3.6_angstrom_from_the_semiconductors": 28, "structure_from_the_learned_potential": {"lattice_angstrom": [[0.0, 5.61, 0.0], [-6.478, 0.0, 0.0], [-1.989, -1.509, 39.866]], "species": ["Si", "Si", "Ir", "Ir", "Si", "Si", "Ir", "Ir", "Ir", "Ir", "Si", "Si", "O", "O", "O", "O", "Zn", "Zn", "Zn", "Zn", "O", "O", "O", "O", "Zn", "Zn", "Zn", "Zn", "O", "O", "O", "O", "Zn", "Zn", "Zn", "Zn", "O", "O", "O", "O", "Zn", "Zn", "Zn", "Zn", "O", "O", "O", "O", "Zn", "Zn", "Zn", "Zn", "O", "O", "O", "O", "Zn", "Zn", "Zn", "Zn", "O", "O", "O", "O", "Zn", "Zn", "Zn", "Zn", "Zn", "Zn", "O", "O", "O", "Zn", "Zn", "O", "O", "O", "Zn", "Zn", "Zn", "O", "O", "Zn", "Si", "Si", "Ir", "Ir", "Ir", "Ir", "Si", "Si", "Si", "Si", "Ir", "Ir", "Ir", "Si", "Ir", "Si", "Ir", "Si", "Ir", "Si", "Ir", "Si", "Ir", "Si", "Ir", "Si", "Ir", "Si"], "cartesian_positions_angstrom": [[-5.272, 2.441, -15.677], [-2.814, 5.246, -15.678], [-1.093, 3.489, -15.669], [-0.514, 0.684, -15.671], [-2.095, 1.718, -14.086], [-5.99, 4.524, -14.088], [-4.267, 0.714, -14.073], [-3.82, 3.519, -14.075], [-1.125, 3.395, -12.811], [-0.479, 0.59, -12.809], [-2.739, 5.268, -12.568], [-5.347, 2.466, -12.566], [-3.206, 5.523, -10.906], [-4.881, 2.719, -10.904], [-0.011, 0.09, -10.698], [-1.599, 2.894, -10.694], [-3.186, 1.868, -10.231], [-4.903, 4.675, -10.231], [-0.068, 1.901, -10.012], [-1.542, 4.705, -10.011], [-3.244, 1.858, -8.26], [-4.849, 4.663, -8.26], [-6.471, 1.88, -8.085], [-1.622, 4.685, -8.086], [-4.826, 2.817, -7.519], [-3.268, 0.012, -7.52], [-6.442, 5.595, -7.488], [-1.653, 2.791, -7.489], [-3.248, 0.005, -5.565], [-4.85, 2.81, -5.564], [0.009, -0.002, -5.537], [-1.628, 2.803, -5.538], [-4.854, 4.671, -4.888], [0.004, 1.875, -4.901], [-1.624, 4.68, -4.901], [-3.244, 1.866, -4.888], [-4.858, 4.675, -2.929], [0.0, 1.87, -2.929], [-1.619, 4.675, -2.929], [-3.239, 1.87, -2.929], [-3.239, 0.0, -2.296], [-4.858, 2.805, -2.296], [0.0, 0.0, -2.296], [-1.619, 2.805, -2.296], [-3.239, 0.0, -0.316], [-4.858, 2.805, -0.316], [0.0, 0.0, -0.316], [-1.619, 2.805, -0.316], [-4.858, 4.675, 0.316], [0.0, 1.87, 0.316], [-1.619, 4.675, 0.316], [-3.239, 1.87, 0.316], [-4.858, 4.675, 2.296], [0.0, 1.87, 2.296], [-1.619, 4.675, 2.296], [-3.239, 1.87, 2.296], [-3.239, 0.0, 2.929], [-4.858, 2.805, 2.929], [0.0, 0.0, 2.929], [-1.619, 2.805, 2.929], [-3.258, -0.009, 4.963], [-4.869, 2.821, 4.95], [-0.008, -0.0, 4.929], [-1.617, 2.808, 4.958], [-4.898, 4.68, 5.576], [0.01, 1.85, 5.542], [-1.61, 4.687, 5.531], [-3.25, 1.874, 5.327], [-1.647, 2.774, 7.995], [-3.27, 0.02, 8.031], [-6.487, 1.876, 7.529], [-1.672, 4.65, 7.544], [-4.901, 4.718, 7.577], [-4.944, 2.86, 8.256], [-0.07, 0.02, 8.269], [-3.204, 1.844, 8.589], [-5.157, 2.972, 10.177], [-0.396, 0.154, 10.15], [-3.514, 2.066, 10.749], [-6.451, 1.766, 11.179], [-5.517, 4.548, 11.214], [-1.974, 2.969, 11.505], [-3.526, 0.223, 11.539], [-1.673, 5.103, 11.62], [-4.144, 0.311, 13.171], [-1.486, 2.996, 13.164], [-6.371, 4.849, 13.507], [-5.76, 2.053, 13.531], [-2.588, 4.831, 14.702], [-3.024, 2.022, 14.734], [-4.75, 3.774, 14.812], [-0.834, 0.958, 14.854], [-4.014, 0.248, 16.363], [-1.57, 3.062, 16.364], [-6.33, 4.806, 16.457], [-5.731, 2.002, 16.488], [-2.543, 4.82, 17.989], [-4.766, 3.758, 17.95], [-3.039, 2.015, 17.985], [-0.818, 0.954, 17.956], [-5.751, 1.99, 19.52], [-1.548, 3.048, 19.533], [-6.314, 4.794, 19.508], [-4.04, 0.242, 19.534], [-2.525, 4.81, 21.126], [-4.774, 3.755, 21.062], [-3.061, 2.005, 21.128], [-0.815, 0.95, 21.066], [-5.771, 1.99, 22.6], [-1.534, 3.049, 22.661], [-6.294, 4.795, 22.599], [-4.053, 0.243, 22.661]]}, "structure_relaxed_in_r2scan": {"lattice_angstrom": [[0.0, 5.61, 0.0], [-6.478, 0.0, 0.0], [-1.977, -1.496, 39.765]], "species": ["Si", "Si", "Ir", "Ir", "Si", "Si", "Ir", "Ir", "Ir", "Ir", "Si", "Si", "O", "O", "O", "O", "Zn", "Zn", "Zn", "Zn", "O", "O", "O", "O", "Zn", "Zn", "Zn", "Zn", "O", "O", "O", "O", "Zn", "Zn", "Zn", "Zn", "O", "O", "O", "O", "Zn", "Zn", "Zn", "Zn", "O", "O", "O", "O", "Zn", "Zn", "Zn", "Zn", "O", "O", "O", "O", "Zn", "Zn", "Zn", "Zn", "O", "O", "O", "O", "Zn", "Zn", "Zn", "Zn", "Zn", "Zn", "O", "O", "O", "Zn", "Zn", "O", "O", "O", "Zn", "Zn", "Zn", "O", "O", "Zn", "Si", "Si", "Ir", "Ir", "Ir", "Ir", "Si", "Si", "Si", "Si", "Ir", "Ir", "Ir", "Si", "Ir", "Si", "Ir", "Si", "Ir", "Si", "Ir", "Si", "Ir", "Si", "Ir", "Si", "Ir", "Si"], "cartesian_positions_angstrom": [[-5.288, 2.457, -15.616], [-2.806, 5.27, -15.609], [-1.108, 3.493, -15.61], [-0.508, 0.689, -15.623], [-2.121, 1.697, -14.013], [-5.968, 4.503, -14.006], [-4.3, 0.691, -14.026], [-3.788, 3.497, -14.047], [-1.147, 3.404, -12.781], [-0.466, 0.601, -12.785], [-2.728, 5.271, -12.546], [-5.357, 2.46, -12.553], [-3.204, 5.512, -10.876], [-4.881, 2.708, -10.884], [-0.011, 0.096, -10.625], [-1.595, 2.902, -10.624], [-3.178, 1.861, -10.272], [-4.908, 4.664, -10.271], [-0.056, 1.912, -9.993], [-1.549, 4.718, -9.991], [-3.243, 1.854, -8.264], [-4.847, 4.658, -8.263], [-6.467, 1.886, -8.053], [-1.622, 4.692, -8.052], [-4.815, 2.821, -7.528], [-3.275, 0.016, -7.528], [-6.431, 5.596, -7.5], [-1.658, 2.79, -7.501], [-3.249, 0.005, -5.559], [-4.844, 2.81, -5.558], [0.013, -0.004, -5.532], [-1.629, 2.8, -5.533], [-4.852, 4.671, -4.889], [0.006, 1.875, -4.908], [-1.622, 4.68, -4.909], [-3.241, 1.866, -4.889], [-4.858, 4.675, -2.929], [0.0, 1.87, -2.929], [-1.619, 4.675, -2.929], [-3.239, 1.87, -2.929], [-3.239, 0.0, -2.296], [-4.858, 2.805, -2.296], [0.0, 0.0, -2.296], [-1.619, 2.805, -2.296], [-3.239, 0.0, -0.316], [-4.858, 2.805, -0.316], [0.0, 0.0, -0.316], [-1.619, 2.805, -0.316], [-4.858, 4.675, 0.316], [0.0, 1.87, 0.316], [-1.619, 4.675, 0.316], [-3.239, 1.87, 0.316], [-4.858, 4.675, 2.296], [0.0, 1.87, 2.296], [-1.619, 4.675, 2.296], [-3.239, 1.87, 2.296], [-3.239, 0.0, 2.929], [-4.858, 2.805, 2.929], [0.0, 0.0, 2.929], [-1.619, 2.805, 2.929], [-3.265, -0.029, 4.893], [-4.826, 2.782, 4.906], [0.006, -0.016, 4.908], [-1.58, 2.795, 4.889], [-4.877, 4.635, 5.58], [0.045, 1.847, 5.562], [-1.621, 4.674, 5.515], [-3.204, 1.848, 5.626], [-1.851, 2.676, 7.714], [-3.274, 0.217, 7.734], [-6.5, 1.887, 7.556], [-1.698, 4.633, 7.53], [-4.908, 4.716, 7.598], [-4.917, 2.844, 8.287], [-0.117, 0.009, 8.241], [-3.217, 1.829, 8.86], [-5.215, 2.978, 10.264], [-0.388, 0.147, 10.195], [-3.519, 2.058, 10.764], [-6.5, 1.792, 11.179], [-5.518, 4.588, 11.226], [-2.001, 2.986, 11.586], [-3.539, 0.216, 11.628], [-1.678, 5.094, 11.578], [-4.143, 0.305, 13.227], [-1.506, 3.033, 13.211], [-6.394, 4.857, 13.53], [-5.745, 2.075, 13.546], [-2.565, 4.849, 14.76], [-3.044, 2.037, 14.808], [-4.736, 3.806, 14.803], [-0.848, 0.99, 14.824], [-4.033, 0.247, 16.37], [-1.536, 3.064, 16.373], [-6.33, 4.82, 16.475], [-5.715, 2.014, 16.499], [-2.51, 4.835, 17.98], [-4.756, 3.786, 17.938], [-3.052, 2.032, 17.973], [-0.813, 0.982, 17.939], [-5.733, 1.992, 19.528], [-1.533, 3.039, 19.515], [-6.312, 4.794, 19.52], [-4.037, 0.236, 19.51], [-2.506, 4.829, 21.099], [-4.759, 3.778, 21.047], [-3.065, 2.026, 21.102], [-0.812, 0.966, 21.043], [-5.742, 1.99, 22.564], [-1.519, 3.034, 22.636], [-6.307, 4.794, 22.575], [-4.051, 0.232, 22.632]]}}], "notes_on_the_results": {"notes": ["the learned potential has this contact's own cell up to 5% from r²SCAN's, so its choice of cells, and the strain energy that the interface energy rests on, are less sure"]}, "run_times": ["structure search with the learned potential PET-MAD, 2 runs (105 to 112 atoms): 439 to 550 s each on 16 vCPUs (AMD EPYC).", "r²SCAN relaxation in our DFT code (112 atoms): 132 s on 16 vCPUs (AMD EPYC).", "r²SCAN single point in our DFT code (112 atoms): 539 s on 16 vCPUs (AMD EPYC)."]}